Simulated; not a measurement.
{"formula": "Ga8As7N", "space_group": "F-43m", "property": "vacancy", "of": {"defect": "As vacancy", "site": ["As", "24g", 0.501, 0.25, 0.25], "charge": 0}, "method": {"name": "r²SCAN supercell, relaxed in a fixed cell", "program": "dft", "known_error": "In 25 pure metals the vacancy's energy was 0.3 eV from the measured one on average and up to 1.1 eV off; no alloy or metallic compound was checked, and of magnetic compounds only two oxides, whose O vacancies were 0.3 and 0.9 eV too high."}, "notes": ["It is in a supercell of 64 atoms that repeats every 11.1 Å.", "Its cell was run without spin, so no moment was looked for. The defect shifts the Fermi level of so small a cell, so the energy can lie 0.5 eV above a lone defect's.", "In the compound the chemical potential of As is at most its element's, and wherever it is lower, the vacancy costs less by as much.", "An element's sites are numbered in the order in which the structure lists them."], "caution": "The crystal's structure or ground state is in some doubt; see the notes after the results.", "structure": {"cell": {"a": 11.057}, "sites": [["Ga", "16e", 0.1259, 0.1259, 0.1259], ["Ga", "16e", 0.6107, 0.6107, 0.6107], ["As", "4a", 0, 0, 0], ["As", "24g", 0.501, 0.25, 0.25], ["N", "4b", 0.5, 0.5, 0.5]], "relaxed_in": "r²SCAN", "starting_structure": "an ordered model of a disordered alloy, made by putting other elements into a structure from the Materials Project or the Crystallography Open Database and relaxing it with the learned potential PET-OMat"}, "values": {"formation_energy_with_its_atom_put_in_its_element_eV": 2.58, "the_same_with_no_atom_moved_eV": 3.11, "element_as": "black As (space group Cmce, not its usual form)", "change_of_net_moment_muB": null}, "ground_state": {"method": "r²SCAN", "program": "dft", "energy_above_hull_meV_per_atom": 135, "magnetic_order": "none"}, "notes_on_the_results": {"notes": ["Of the sites that DFT relaxed, the cheapest is As2.", "Relaxing moves the nearest atoms: 4 Ga by between 0.51 Å inwards and 0.35 Å outwards. The only distance that shortens by 0.4 Å or more, to under 3.6 Å, is Ga–Ga, from 3.88 to 2.83 Å.", "A learned potential (PET-OMat) gave DFT its first guesses, and found no other low minimum by pushing the atoms around this vacancy. From the undistorted crystal, DFT reached the same energy. Also relaxed: As1 from a pushed guess, 0.21 eV higher (its largest move is Ga's 0.37 Å and its shortest new contact is Ga–Ga at 3.40 Å); As1 from its first guess, 0.26 eV higher (its largest move is Ga's 0.15 Å). That comparison is only on the relaxation's coarser k-points.", "The remaining notes are on the crystal's structure and ground state.", "The ground state's bands, in r²SCAN, touch or overlap only slightly, and that functional can close a real gap."]}, "run_times": {"this_property": ["The learned potential PET-OMat, relaxations of a supercell with a vacancy (63 atoms, 2 defect positions): 51 s on 16 vCPUs (AMD EPYC).", "r²SCAN relaxation in a fixed cell, 5 runs (3×3×3 k-mesh): from 66 s (63 atoms, 6 steps) to 2.8 min (63 atoms, 8 steps) on 16 vCPUs (AMD EPYC), summing to 9.4 min.", "r²SCAN single point, 2 runs (16 atoms): 20 s (108 k-points) and 32 s (432 k-points) on 4 vCPUs (Intel Xeon).", "r²SCAN single point, 3 runs (63 atoms): from 37 s (3×3×3 k-mesh) to 3.1 min (108 k-points) on 16 vCPUs (AMD EPYC), summing to 4.7 min.", "Together these used 4.0 vCPU-hours.", "Its runs, timed or not, include those on the perfect crystal, but not any shared ones behind its element's energy."]}}